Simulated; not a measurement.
{"formula": "In2O3", "crystal": "In2O3", "space_group": "Ia-3", "property": "how much a point defect lowers the lattice thermal conductivity", "of": {"defect": "Ca on In's site", "site": "24d (0.2838, 0, 0.25)", "charge": 1, "unpaired_electrons": 0, "guest's_distance_from_that_site_in_r²SCAN_Å": 0.21, "masses_amu": {"Ca": 40.1, "In": 114.8}, "1e20_per_cm3_as_percent_of_the_atoms": 0.13}, "series": ["Defects on In's site in In2O3, at a charge of +1, as scatterers of heat", "Ca on In's site in In2O3, at each charge, as a scatterer of heat", "Ca on In's site in different crystals, at a charge of +1, as a scatterer of heat"], "method": {"programs": "VASP 6.6.1 for the forces, phono3py 4.13 for three-phonon scattering and the Boltzmann equation, FourPhonon 1.3 for four-phonon scattering, and our own scripts for the sum over the three lowest branches, isotope scattering (by Tamura's formula), relaxations, force constants and T-matrix", "steps": ["The defect's spin and starting structure were taken from a separate search of ours in VASP, among several structures. By that search's energies in r²SCAN, set against HSE06's band edges, this is its stable charge for Fermi levels from 0 to 0.91 eV above the valence-band top, in a gap of 2.61 eV.", "It was relaxed in r²SCAN in supercells of 80 and 160 sites, and from r²SCAN's structure in HSE06 and in PBEsol in 80, each at that method's own lattice constants, in a uniform background charge. Its distances and stretching constants are given for the large supercell in r²SCAN, and for the small one in the other two.", "In each of those, force constants were calculated for the guest and its first neighbours, and for any far-moved or spin-bearing atoms and their neighbours, by moves of ±0.02 Å, with symmetry used for equivalent atoms. In r²SCAN's small supercell that was done for the nearest 17 atoms, out to about the second neighbours, and every method takes the outer ones' part from there. In r²SCAN's large supercell it was also done for 4 atoms at the ends of the bonds beyond those that the strain weakens most, and every method takes their part from there. HSE06 and PBEsol take the change from the small supercell to the large one from r²SCAN. Further out, to about 9 Å, the change in the force constants comes from the defect's strain and the pure crystal's third-order constants.", "Each phonon's rate of scattering is the T-matrix's, which holds to all orders for one defect in an endless crystal (after Mingo and others, 2010). It's averaged over the defect's orientations, multiplied by the concentration, and added to the phonon's other rates. A rate that is given for a frequency is a weighted mean over the phonons within about 12% of it, each scaled to it as the fourth power (or within about 20% and as the square, for the pure crystal's). So near a sharp resonance it can be far from the rate at that very frequency. Mass and bonds interfere, so their separate parts don't add up to the whole. A resonance here is a frequency at which one scattering channel's phase shift rises through an odd multiple of π/2, where that channel scatters as strongly as it can. It may be sharp or very broad, and is counted only if the shift goes on by at least 0.1π before it falls back. The shifts are found with the crystal's spectrum smoothed over about 0.2% of its highest frequency, so a resonance that needs a sharper feature of that spectrum, such as a flat band's edge, isn't counted. In 200 tests on coarser grids of frequencies and wavevectors, 96% gave the same result within 3%. In the others the lowest resonance moved by up to 60%, or was found on only one grid.", "The pure crystal was relaxed in each method, at 0 K and with no thermal expansion. HSE06's was relaxed in r²SCAN with the hybrid's change in the forces and stress added, as found in a supercell of 80 atoms.", "Its harmonic force constants come from moving each atom by ±0.02 Å, in r²SCAN in a supercell of 160 atoms. HSE06's and PBEsol's are those, plus the method's own difference from r²SCAN in 80 atoms. Each supercell has one k-point, away from Γ, and a cutoff of 420 eV. The dipoles' long-range part has VASP's Born charges in PBEsol, and the electronic permittivity in r²SCAN from our DFT code. It's multiplied by 1.06 in HSE06 and 0.88 in PBEsol, as fitted to their distant force constants.", "Its third- and fourth-order constants were fitted to the forces in small, randomly shaken supercells, in r²SCAN and in PBEsol. HSE06 has no fit of its own. It takes r²SCAN's, with the third order multiplied by 1.03, the ratio of the two methods' cubic forces in one shaken supercell.", "The conductivity is the lattice's alone, with three-phonon, four-phonon and natural isotope scattering, and is a mean over directions unless one is named. Relaxation times were summed over a mesh of 343 wavevectors, except in the three lowest branches, which our own script summed over 6,000 distinct ones that crowd towards Γ. There the three- and four-phonon rates are interpolated, with the three-phonon ones near Γ calculated on meshes two and four times as fine. For longer waves than were calculated, both are taken to fall as the square of the frequency. What the full solution of the Boltzmann equation adds to the relaxation times' result was taken from a mesh of 125 wavevectors, and the tunnelling between branches was added."], "known_error": "This method missed our pass mark against measurements at 300 K. For 11 impurities that give few free carriers, r²SCAN's added thermal resistivity is typically off by a factor of 1.6, either way, where the mark was 1.5. The worst three are off by 2.5 to 3, and the conductivity itself typically by 22%. Of 21 pairs of their samples that differ clearly, 15 are in the right order. A twelfth impurity gave no result. No oxide is in that check. It's much worse for dopants that give free carriers. For five in Si, 3C-SiC and GaN, the measured added resistivity is typically four times r²SCAN's, and can be far more, probably because the carriers' own scattering is left out. So these values aren't those of a crystal with that many free carriers. The change in the force constants is cut off beyond the nearest atoms, in every method alike. Against r²SCAN's own forces for a frozen sound wave, on ten dopants, that put the bonds' part of the scattering off by about 10% in the middle of the acoustic band, and by a typical factor of 1.5 (2.7 at worst) at the lowest frequencies tested, either way. Against published calculations of 12 defects, r²SCAN's added resistivity is within 40% for nine. For three shallow dopants it's about two to four times smaller than theirs, which we haven't explained."}, "results": {"r²SCAN": {"mean_conductivity_at_300_K_without_free_carriers_W_per_m_K": {"pure": 12.9, "1e17 per cm³": 12.9, "1e18 per cm³": 12.8, "1e19 per cm³": 12.5, "1e20 per cm³": 10.4, "1e21 per cm³": 5.58}, "defects_per_cm3_that_lower_it_by": {"a tenth": 4.3e+19, "half": 6.6e+20}, "with_1e20_defects_per_cm3": {"fall_at_300_K_percent": 19, "added_thermal_resistivity_at_300_K_m_K_per_kW": 18, "conductivity_at_300_K_with_part_of_the_scattering_W_per_m_K": {"the change of mass alone": 12.5, "the change of the bonds alone": 10.3}, "other_conductivities_W_per_m_K": {"at 200 K": {"pure": 22.4, "with_defects": 15.8}, "at 400 K": {"pure": 9.29, "with_defects": 7.99}, "at 600 K": {"pure": 6.12, "with_defects": 5.58}, "with boundaries that limit free paths to 20 nm, at 300 K": {"pure": 3.85, "with_defects": 3.36}, "with boundaries that limit free paths to 100 nm, at 300 K": {"pure": 6.41, "with_defects": 5.24}, "with boundaries that limit free paths to 1000 nm, at 300 K": {"pure": 10.1, "with_defects": 8.03}}, "below_which_half_of_the_heat_is_carried_by_relaxation_times_at_300_K": {"frequency_THz": {"pure": 1.6}, "free_path_nm": {"pure": 140}}, "mean_scattering_rates_of_phonons_at_300_K_per_ns": {"0.5 THz": {"by_the_defects": 0.11, "by_their_mass_alone": 0.0065, "by_their_bonds_alone": 0.11, "in_the_pure_crystal": 4.0}, "1 THz": {"by_the_defects": 1.7, "by_their_mass_alone": 0.098, "by_their_bonds_alone": 1.7, "in_the_pure_crystal": 14}, "1.5 THz": {"by_the_defects": 9.8, "by_their_mass_alone": 0.48, "by_their_bonds_alone": 11, "in_the_pure_crystal": 30}, "2 THz": {"by_the_defects": 35, "by_their_mass_alone": 1.5, "by_their_bonds_alone": 42, "in_the_pure_crystal": 52}, "3 THz": {"by_the_defects": 56, "by_their_mass_alone": 7.4, "by_their_bonds_alone": 70, "in_the_pure_crystal": 110}, "4 THz": {"by_the_defects": 69, "by_their_mass_alone": 28, "by_their_bonds_alone": 73, "in_the_pure_crystal": 190}}}, "lowest_resonance": "none up to 4.8 THz, below which over 90% of the pure crystal's heat is carried", "the_guest's_neighbours": [{"to": "4 O", "distance_Å": 2.25, "stretching_constant_eV_per_Å2": 5.1}, {"to": "2 O", "distance_Å": 2.28, "stretching_constant_eV_per_Å2": 3.9}], "In's_neighbours_in_the_pure_crystal": [{"to": "2 O", "distance_Å": 2.14, "stretching_constant_eV_per_Å2": 6.1}, {"to": "2 O", "distance_Å": 2.21, "stretching_constant_eV_per_Å2": 3.6}, {"to": "2 O", "distance_Å": 2.23, "stretching_constant_eV_per_Å2": 3.3}], "principal_stiffnesses_against_moving_that_atom_alone_eV_per_Å2": {"Ca": [10.8, 14.5, 17.0], "In in the pure crystal": [12.9, 16.6, 19.3]}}, "HSE06": {"mean_conductivity_at_300_K_without_free_carriers_W_per_m_K": {"pure": 12.3, "1e17 per cm³": 12.3, "1e18 per cm³": 12.3, "1e19 per cm³": 12.1, "1e20 per cm³": 10.6, "1e21 per cm³": 6.28}, "defects_per_cm3_that_lower_it_by": {"a tenth": 6.7e+19, "half": "over 1e21"}, "with_1e20_defects_per_cm3": {"fall_at_300_K_percent": 14, "added_thermal_resistivity_at_300_K_m_K_per_kW": 13, "conductivity_at_300_K_with_part_of_the_scattering_W_per_m_K": {"the change of mass alone": 11.9, "the change of the bonds alone": 10.5}, "other_conductivities_W_per_m_K": {"at 200 K": {"pure": 21.1, "with_defects": 16.5}, "at 400 K": {"pure": 8.93, "with_defects": 8.04}, "at 600 K": {"pure": 5.99, "with_defects": 5.62}, "with boundaries that limit free paths to 20 nm, at 300 K": {"pure": 3.85, "with_defects": 3.43}, "with boundaries that limit free paths to 100 nm, at 300 K": {"pure": 6.29, "with_defects": 5.39}, "with boundaries that limit free paths to 1000 nm, at 300 K": {"pure": 9.77, "with_defects": 8.28}}, "below_which_half_of_the_heat_is_carried_by_relaxation_times_at_300_K": {"frequency_THz": {"pure": 1.6}, "free_path_nm": {"pure": 130}}, "mean_scattering_rates_of_phonons_at_300_K_per_ns": {"0.5 THz": {"by_the_defects": 0.063, "by_their_mass_alone": 0.0061, "by_their_bonds_alone": 0.058, "in_the_pure_crystal": 4.2}, "1 THz": {"by_the_defects": 0.95, "by_their_mass_alone": 0.092, "by_their_bonds_alone": 0.93, "in_the_pure_crystal": 14}, "1.5 THz": {"by_the_defects": 4.9, "by_their_mass_alone": 0.45, "by_their_bonds_alone": 5.3, "in_the_pure_crystal": 32}, "2 THz": {"by_the_defects": 17, "by_their_mass_alone": 1.4, "by_their_bonds_alone": 21, "in_the_pure_crystal": 55}, "3 THz": {"by_the_defects": 53, "by_their_mass_alone": 7.2, "by_their_bonds_alone": 67, "in_the_pure_crystal": 120}, "4 THz": {"by_the_defects": 70, "by_their_mass_alone": 28, "by_their_bonds_alone": 73, "in_the_pure_crystal": 210}}}, "lowest_resonance": "none up to 4.8 THz, below which over 90% of the pure crystal's heat is carried", "the_guest's_neighbours": [{"to": "4 O", "distance_Å": 2.24, "stretching_constant_eV_per_Å2": 5.0}, {"to": "2 O", "distance_Å": 2.28, "stretching_constant_eV_per_Å2": 3.7}], "In's_neighbours_in_the_pure_crystal": [{"to": "2 O", "distance_Å": 2.13, "stretching_constant_eV_per_Å2": 5.9}, {"to": "2 O", "distance_Å": 2.21, "stretching_constant_eV_per_Å2": 3.4}, {"to": "2 O", "distance_Å": 2.22, "stretching_constant_eV_per_Å2": 3.3}], "principal_stiffnesses_against_moving_that_atom_alone_eV_per_Å2": {"Ca": [10.4, 14.5, 16.8], "In in the pure crystal": [12.9, 16.7, 19.6]}}, "PBEsol": {"mean_conductivity_at_300_K_without_free_carriers_W_per_m_K": {"pure": 12.2, "1e17 per cm³": 12.2, "1e18 per cm³": 12.2, "1e19 per cm³": 11.9, "1e20 per cm³": 10.1, "1e21 per cm³": 5.51}, "defects_per_cm3_that_lower_it_by": {"a tenth": 4.8e+19, "half": 7.4e+20}, "with_1e20_defects_per_cm3": {"fall_at_300_K_percent": 18, "added_thermal_resistivity_at_300_K_m_K_per_kW": 18, "conductivity_at_300_K_with_part_of_the_scattering_W_per_m_K": {"the change of mass alone": 11.8, "the change of the bonds alone": 9.94}, "other_conductivities_W_per_m_K": {"at 200 K": {"pure": 21.1, "with_defects": 15.3}, "at 400 K": {"pure": 8.81, "with_defects": 7.68}, "at 600 K": {"pure": 5.85, "with_defects": 5.37}, "with boundaries that limit free paths to 20 nm, at 300 K": {"pure": 3.67, "with_defects": 3.23}, "with boundaries that limit free paths to 100 nm, at 300 K": {"pure": 6.1, "with_defects": 5.06}, "with boundaries that limit free paths to 1000 nm, at 300 K": {"pure": 9.62, "with_defects": 7.77}}, "below_which_half_of_the_heat_is_carried_by_relaxation_times_at_300_K": {"frequency_THz": {"pure": 1.5}, "free_path_nm": {"pure": 130}}, "mean_scattering_rates_of_phonons_at_300_K_per_ns": {"0.5 THz": {"by_the_defects": 0.11, "by_their_mass_alone": 0.0071, "by_their_bonds_alone": 0.11, "in_the_pure_crystal": 4.2}, "1 THz": {"by_the_defects": 1.7, "by_their_mass_alone": 0.11, "by_their_bonds_alone": 1.7, "in_the_pure_crystal": 14}, "1.5 THz": {"by_the_defects": 9.3, "by_their_mass_alone": 0.52, "by_their_bonds_alone": 10, "in_the_pure_crystal": 31}, "2 THz": {"by_the_defects": 32, "by_their_mass_alone": 1.6, "by_their_bonds_alone": 39, "in_the_pure_crystal": 56}, "3 THz": {"by_the_defects": 57, "by_their_mass_alone": 7.7, "by_their_bonds_alone": 73, "in_the_pure_crystal": 120}, "4 THz": {"by_the_defects": 68, "by_their_mass_alone": 28, "by_their_bonds_alone": 71, "in_the_pure_crystal": 190}}}, "lowest_resonance": "none up to 4.6 THz, below which over 90% of the pure crystal's heat is carried", "the_guest's_neighbours": [{"to": "4 O", "distance_Å": 2.24, "stretching_constant_eV_per_Å2": 4.8}, {"to": "2 O", "distance_Å": 2.27, "stretching_constant_eV_per_Å2": 3.7}], "In's_neighbours_in_the_pure_crystal": [{"to": "2 O", "distance_Å": 2.14, "stretching_constant_eV_per_Å2": 5.8}, {"to": "2 O", "distance_Å": 2.21, "stretching_constant_eV_per_Å2": 3.5}, {"to": "2 O", "distance_Å": 2.23, "stretching_constant_eV_per_Å2": 3.3}], "principal_stiffnesses_against_moving_that_atom_alone_eV_per_Å2": {"Ca": [9.9, 13.4, 16.0], "In in the pure crystal": [12.3, 15.7, 18.3]}}}, "agreement": "At 300 K, 1e20 of these defects per cm³ lower the mean conductivity by 19% in r²SCAN, 14% in HSE06 and 18% in PBEsol. So the methods roughly agree on the added resistivity, whose largest value is 1.41 times the smallest. Beside that of the In that it replaces, the guest's mean stiffness is 13% lower in r²SCAN, 15% lower in HSE06 and 15% lower in PBEsol. In every method the change of the bonds alone scatters more than that of mass. None of them has a resonance in the range that was searched.", "structure": {"host": {"cell_in_Å": {"r²SCAN": {"a": 10.176}, "HSE06": {"a": 10.151}, "PBEsol": {"a": 10.17}}, "sites_in_r²SCAN": [["In", "8a", 0.0, 0.0, 0.0], ["In", "24d", 0.2838, 0.0, 0.25], ["O", "48e", 0.0954, 0.1402, 0.6321]], "starting_structure": "a measured one from the Crystallography Open Database"}, "the_guest's_place_in_r²SCAN_as_fractions_of_the_cell": [0.304, 0.0, 0.25], "nearby_atoms_in_r²SCAN_in_Å_from_the_guest_with_x_along_a_and_y_in_the_plane_of_a_and_b": [["Ca", 0.0, 0.0, 0.0], ["O", -2.12, 0.51, 0.56], ["O", -2.12, -0.51, -0.56], ["O", 1.01, -1.54, -1.3], ["O", 1.0, 1.54, 1.3], ["O", 0.67, 1.4, -1.67], ["O", 0.67, -1.4, 1.67], ["In", 2.01, -0.01, -2.57], ["In", 2.0, 2.56, -0.35], ["In", 2.0, -2.56, 0.35], ["In", 2.01, 0.01, 2.57], ["In", -0.47, 2.27, 2.63], ["In", -0.47, -2.27, -2.63], ["O", 3.35, 0.96, -1.11], ["O", 3.35, -0.96, 1.11]]}, "notes": {"on all the methods": ["These values are for this defect alone, spread at random, with no clusters or precipitates. The higher concentrations may be far more than the crystal can dissolve.", "A charged defect comes with free carriers or with other defects that balance its charge, and their own scattering is left out, as is any heat that carriers conduct. For a shallow dopant, the free carriers can scatter more than the dopant does.", "The charge's pull on the ions is included only within the supercell. In 16 tests in r²SCAN, carrying it on to 11 Å by Coulomb's law typically raised the added resistivity by about 10% (from −4 to +21%), so it's probably a little low here, unless other charges screen that pull. The rates at the lowest frequencies typically rose by half, and at most nearly threefold, while some others fell. In 56 more tests it moved the lowest resonance by over 10% in about a tenth, and at most by a factor of two.", "Spin–orbit coupling is left out.", "In r²SCAN, the added resistivity at 1e20 per cm³ changes by 3.1% without the finest mesh of wavevectors, by relaxation times, and by 0.71% if the second neighbours' own force constants come from the strain alone.", "The pure crystal's own force constants and scattering rates were calculated once beforehand, in 3,267 core-hours, which the runs below leave out.", "VASP prints its BRMIX warning once in a charged cell's first, rough run, since that starts from neutral atoms' density. That one is harmless."]}, "run_times": ["r²SCAN relaxation in VASP (80 atoms): 821 s on 16 vCPUs (AMD EPYC).", "r²SCAN force constants in VASP, 3 runs (80 atoms): 1,347 to 1,702 s each on 16 vCPUs (AMD EPYC, Intel Xeon).", "the change in the force constants, and the supercell's stability, 5 runs: 2 to 3 s each on 4 vCPUs (AMD EPYC, Intel Xeon).", "r²SCAN relaxation in VASP (160 atoms): 1,601 s on 32 vCPUs (AMD EPYC).", "r²SCAN force constants in VASP, 9 runs (160 atoms): 1,449 to 4,180 s each on 32 vCPUs (AMD EPYC, Intel Xeon).", "the T-matrix, and the Boltzmann equation in phono3py, 3 runs: 248 to 292 s each on 16 vCPUs (AMD EPYC, Intel Xeon).", "the scattering's phase shifts, for any resonances, 3 runs: 86 to 120 s each on 16 vCPUs (AMD EPYC, Intel Xeon).", "HSE06 relaxation in VASP (80 atoms): 1,297 s on 32 vCPUs (AMD EPYC).", "HSE06 force constants in VASP, 7 runs (80 atoms): 1,568 to 2,252 s each on 32 vCPUs (AMD EPYC, Intel Xeon).", "PBEsol relaxation in VASP (80 atoms): 309 s on 16 vCPUs (AMD EPYC).", "PBEsol force constants in VASP (80 atoms): 2,627 s on 16 vCPUs (AMD EPYC)."]}